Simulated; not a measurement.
{"material": "amorphous Ti₀.₉Hf₀.₁O₂ on monolayer MoS₂", "family": "amorphous insulators on monolayer channels", "design": {"channel": "MoS2", "host": "Ti", "guest": "Hf", "share": 0.1, "nitrogen": 0}, "what": "one periodic stack of amorphous Ti₀.₉Hf₀.₁O₂ and monolayer MoS₂, with two interfaces", "formula": "Hf4Mo12Ti34H8O80S24", "method": "A stack is periodic, with one perfect trigonal prismatic sheet of 12 formula units between the two faces of a film of the insulator. The film was melted and quenched alone by the learned potential PET-MAD, with every mass set to 25 u, and four hydrogens on each face, which extra anions balance (two H₂O in an oxide). Restraints kept it within 21 Å, the anions apart, and each hydrogen on an anion near its face. That potential, with D3's dispersion, laid the sheet on the film and set the stack's height. Then r²SCAN+rVV10 relaxed its atoms for up to about eight steps at Γ, and r²SCAN at one other k-point lined up the sheet and the film's middle by the potentials at their atoms. The insulator's edges are medians over 6 cells of the glass alone, which PET-MAD quenched and r²SCAN relaxed. They are from PBE0 with 1/ε∞ of exact exchange, in one snapshot of PET-MAD's zero-point and 300 K vibrations. The sheet is cut from the 2H crystal, as r²SCAN+rVV10 relaxes that. Its edges are the free sheet's in HSE06, each moved as spin–orbit coupling moves r²SCAN's. The code is our DFT code, but for the crystal, the spin–orbit shifts and the glass's ε∞, which are VASP's.", "check_against_measurements": {"summary": "This method failed its check, against 20 barriers for holes by photoemission on MoS₂ and WS₂ of one or more layers. A change of insulator was 1.31 eV off (root mean square), where 0.5 was allowed and predicting no change gives 1.28. The values were 1.0 eV off, and the worst, one each of TiO₂ and ZnO, 2.5 eV. Three changes of channel on silica were 0.95 eV off, against 0.57. Six conduction edges by internal photoemission were from 0.4 eV too low to 1.4 eV too high. These figures are from before hydrogen was tethered to the anions in the melt. The channel's gap, which the barrier for electrons subtracts, is unchecked, as are the density, the permittivity and the bonds.", "properties": {}}, "caveats": ["The barriers rest on the dipoles of the film's faces, which the potential and the assumed amount of hydrogen set, and the standard errors leave that out. The potential feels no long-range field, and nothing keeps a film unpolarised. So a stack's barriers are for the film's middle, between faces whose own can differ by 2 eV. An insulator that is grown on a sheet may meet it quite differently, and its screening of the sheet's gap isn't included.", "A stack has a gap if r²SCAN gives it over 0.3 eV at its one k-point. The others are averaged in, and the mean is unsound if they are the majority.", "By our own rule, a cell is partly crystallised if its cations' strongest Bragg peak is over half a perfect crystal's. Glassy ones have 0.15 to 0.4 of it, and some lie between.", "The hybrid's gaps of these glasses can miss those of real films by about 2 eV either way. Silica's is 9.9 eV against a measured 8.9 (Afanas'ev and Stesmans, 2000).", "The quick quench leaves defects in some films, such as molecules of water, or silicon with under four anions."], "against_photoemission": "This very pair wasn't compared. In the check's TiO₂ on monolayer MoS₂, the barrier for holes is within 0.1 eV of one group's measured value. In the check's TiO₂ on multilayer MoS₂, the barrier for holes is 2.49 eV above one group's measured value. Those two groups' measurements conflict by about 2.5 eV, once the calculated change with thickness is allowed for. This design may miss by another amount.", "this_stack": {"electron_barrier_ev": 0.127, "hole_barrier_ev": 2.456, "r2scan_gap_at_one_k_point_ev": 1.341}, "mean_of_all_stacks": {"electron_barrier_ev": 0.544, "hole_barrier_ev": 2.038, "percent_with_a_gap": 100.0}, "partly_crystallised": false, "strongest_bragg_peak_of_the_cations": 0.306, "closest_pair_across_without_hydrogen": {"atoms": "S–O", "angstrom": 2.84}, "hydrogens_on_no_anion": 0, "oxygens_with_two_or_more_hydrogens": 1, "quench_ps": 15.0, "structure_from_learned_potential": {"lattice_angstrom": [[11.0, 0.0, 0.0], [-5.5, 9.526, 0.0], [0.0, 0.0, 25.237]], "sites_fractional": [["Mo", 0.2015, 0.6795, 0.0532], ["S", 0.8682, 0.3457, 0.992], ["S", 0.8688, 0.3474, 0.1152], ["Mo", 0.368, 0.0131, 0.0533], ["S", 0.0354, 0.6804, 0.9915], ["S", 0.0362, 0.6805, 0.1143], ["Mo", 0.2015, 0.18, 0.053], ["S", 0.8677, 0.8477, 0.9921], ["S", 0.868, 0.8463, 0.1153], ["Mo", 0.3686, 0.514, 0.0527], ["S", 0.0333, 0.1793, 0.9921], ["S", 0.0356, 0.1803, 0.1152], ["Mo", 0.5349, 0.847, 0.0539], ["S", 0.2005, 0.5128, 0.9916], ["S", 0.2019, 0.5133, 0.1147], ["Mo", 0.5364, 0.3471, 0.0521], ["S", 0.2013, 0.0131, 0.9915], ["S", 0.2019, 0.0142, 0.1147], ["Mo", 0.7019, 0.6806, 0.0535], ["S", 0.3682, 0.3468, 0.9907], ["S", 0.3712, 0.3484, 0.1131], ["Mo", 0.8678, 0.0132, 0.0541], ["S", 0.5358, 0.6815, 0.992], ["S", 0.5348, 0.6795, 0.1151], ["Mo", 0.7021, 0.1798, 0.0538], ["S", 0.3674, 0.8461, 0.9926], ["S", 0.3671, 0.8467, 0.1153], ["Mo", 0.8688, 0.5134, 0.0532], ["S", 0.5358, 0.1785, 0.9915], ["S", 0.5349, 0.181, 0.1146], ["Mo", 0.0347, 0.8468, 0.0533], ["S", 0.7031, 0.5153, 0.9913], ["S", 0.7016, 0.5135, 0.1146], ["Mo", 0.0347, 0.3464, 0.0536], ["S", 0.702, 0.0136, 0.9927], ["S", 0.7016, 0.0139, 0.1157], ["Hf", 0.2706, 0.8207, 0.6857], ["Ti", 0.8069, 0.9468, 0.2949], ["Ti", 0.7465, 0.3602, 0.3445], ["O", 0.896, 0.7197, 0.5033], ["O", 0.4758, 0.1814, 0.4856], ["O", 0.9356, 0.3955, 0.3656], ["O", 0.0895, 0.6544, 0.5334], ["O", 0.5781, 0.2427, 0.5755], ["O", 0.1453, 0.2216, 0.4132], ["Ti", 0.5811, 0.9584, 0.6137], ["O", 0.2957, 0.6496, 0.7221], ["O", 0.5158, 0.8692, 0.894], ["O", 0.796, 0.0725, 0.7504], ["O", 0.3013, 0.2799, 0.6956], ["O", 0.4458, 0.3735, 0.425], ["Ti", 0.6339, 0.0179, 0.367], ["Ti", 0.5542, 0.5297, 0.3675], ["O", 0.0697, 0.7624, 0.3219], ["O", 0.188, 0.4832, 0.4594], ["O", 0.8391, 0.5463, 0.3351], ["O", 0.9845, 0.6117, 0.4341], ["O", 0.8439, 0.1724, 0.5262], ["O", 0.8025, 0.7433, 0.6901], ["O", 0.5795, 0.1468, 0.3615], ["O", 0.4765, 0.7473, 0.5929], ["Ti", 0.3989, 0.6412, 0.6595], ["Ti", 0.3853, 0.045, 0.5595], ["Ti", 0.0002, 0.5567, 0.6016], ["O", 0.7679, 0.0436, 0.6142], ["O", 0.6839, 0.7121, 0.3442], ["O", 0.45, 0.5063, 0.2978], ["O", 0.6475, 0.4572, 0.5153], ["O", 0.5447, 0.017, 0.5473], ["Ti", 0.1251, 0.1402, 0.2539], ["Ti", 0.9336, 0.2672, 0.3132], ["O", 0.9931, 0.9122, 0.5964], ["O", 0.1304, 0.3859, 0.2975], ["O", 0.3461, 0.6702, 0.265], ["Ti", 0.1371, 0.0925, 0.5436], ["O", 0.9664, 0.0091, 0.5075], ["Ti", 0.4645, 0.3462, 0.5338], ["Ti", 0.3821, 0.6495, 0.7853], ["O", 0.478, 0.4187, 0.6017], ["Ti", 0.0528, 0.4913, 0.501], ["Ti", 0.2809, 0.3806, 0.4475], ["O", 0.9424, 0.1208, 0.2623], ["O", 0.0389, 0.8849, 0.4234], ["O", 0.2758, 0.471, 0.6302], ["O", 0.8384, 0.1109, 0.3548], ["O", 0.1499, 0.646, 0.6417], ["O", 0.2049, 0.6188, 0.3613], ["O", 0.3071, 0.0882, 0.396], ["Ti", 0.4844, 0.2298, 0.4075], ["O", 0.9891, 0.2596, 0.6707], ["O", 0.3586, 0.9902, 0.871], ["O", 0.857, 0.4125, 0.506], ["O", 0.35, 0.9411, 0.618], ["O", 0.1019, 0.201, 0.5924], ["O", 0.3664, 0.9403, 0.751], ["Ti", 0.9754, 0.8678, 0.671], ["Ti", 0.8515, 0.8203, 0.5475], ["Ti", 0.8017, 0.0202, 0.4819], ["O", 0.792, 0.2864, 0.286], ["O", 0.6983, 0.3429, 0.4287], ["Hf", 0.681, 0.2157, 0.5003], ["O", 0.0565, 0.4162, 0.5635], ["Ti", 0.1028, 0.8018, 0.4738], ["O", 0.5376, 0.8184, 0.7859], ["Ti", 0.8343, 0.7939, 0.3931], ["O", 0.8784, 0.6132, 0.6173], ["Ti", 0.9384, 0.2311, 0.6021], ["O", 0.0982, 0.9684, 0.2351], ["O", 0.6864, 0.6809, 0.5766], ["O", 0.3475, 0.1971, 0.7997], ["O", 0.609, 0.1084, 0.6702], ["Ti", 0.137, 0.0668, 0.3811], ["O", 0.9506, 0.9263, 0.3375], ["O", 0.5874, 0.1294, 0.7966], ["Ti", 0.3444, 0.7088, 0.4206], ["O", 0.3833, 0.5425, 0.3886], ["O", 0.2609, 0.2812, 0.2156], ["O", 0.4441, 0.7312, 0.4822], ["Ti", 0.7863, 0.5255, 0.4678], ["O", 0.0109, 0.0262, 0.7041], ["Ti", 0.2897, 0.3168, 0.6286], ["O", 0.7119, 0.6048, 0.422], ["O", 0.5716, 0.3729, 0.3472], ["O", 0.43, 0.4977, 0.5109], ["O", 0.4911, 0.8538, 0.6777], ["O", 0.2596, 0.2475, 0.5032], ["O", 0.7898, 0.9087, 0.4219], ["Hf", 0.6782, 0.5784, 0.6463], ["Ti", 0.4057, 0.0687, 0.8068], ["Ti", 0.2949, 0.3084, 0.7675], ["O", 0.4802, 0.848, 0.3856], ["O", 0.8142, 0.8226, 0.2515], ["Ti", 0.2885, 0.5398, 0.3165], ["O", 0.8535, 0.3521, 0.619], ["O", 0.2481, 0.7974, 0.4453], ["O", 0.1977, 0.1574, 0.3174], ["O", 0.2814, 0.6422, 0.8443], ["Ti", 0.9733, 0.1555, 0.7293], ["O", 0.3164, 0.1648, 0.5851], ["O", 0.5254, 0.6067, 0.6823], ["O", 0.1125, 0.2559, 0.7784], ["Ti", 0.9745, 0.8056, 0.2682], ["Ti", 0.0239, 0.6071, 0.3619], ["Hf", 0.5929, 0.996, 0.7439], ["O", 0.106, 0.8368, 0.6989], ["O", 0.6371, 0.9345, 0.3012], ["O", 0.9389, 0.6638, 0.2231], ["Ti", 0.5241, 0.6852, 0.5327], ["O", 0.3958, 0.4919, 0.7871], ["O", 0.2053, 0.9578, 0.522], ["O", 0.6512, 0.4008, 0.6791], ["Ti", 0.6709, 0.2793, 0.6403], ["O", 0.6847, 0.0758, 0.4463], ["O", 0.7036, 0.8623, 0.5206], ["H", 0.975, 0.6008, 0.2266], ["H", 0.34, 0.3556, 0.2343], ["H", 0.4246, 0.764, 0.2713], ["H", 0.514, 0.574, 0.2725], ["H", 0.416, 0.9511, 0.8846], ["H", 0.4322, 0.7778, 0.8896], ["H", 0.2079, 0.5551, 0.8585], ["H", 0.5648, 0.8814, 0.8607]]}, "structure_after_r2scan": {"lattice_angstrom": [[11.0, 0.0, 0.0], [-5.5, 9.526, 0.0], [0.0, 0.0, 25.237]], "sites_fractional": [["Mo", 0.2584, 0.6476, 0.0673], ["S", 0.9259, 0.3145, 0.0056], ["S", 0.9237, 0.315, 0.1292], ["Mo", 0.4251, 0.9818, 0.0668], ["S", 0.0923, 0.6485, 0.0051], ["S", 0.0923, 0.6483, 0.1283], ["Mo", 0.2584, 0.1482, 0.0677], ["S", 0.9257, 0.8162, 0.0049], ["S", 0.9241, 0.8146, 0.1276], ["Mo", 0.4251, 0.4815, 0.0669], ["S", 0.0918, 0.1489, 0.0061], ["S", 0.0901, 0.1465, 0.1308], ["Mo", 0.5921, 0.815, 0.067], ["S", 0.257, 0.4804, 0.0056], ["S", 0.2596, 0.4825, 0.1292], ["Mo", 0.5925, 0.3145, 0.0657], ["S", 0.2586, 0.9827, 0.0052], ["S", 0.2594, 0.9816, 0.1289], ["Mo", 0.7581, 0.648, 0.0663], ["S", 0.4237, 0.3141, 0.0048], ["S", 0.429, 0.3158, 0.1276], ["Mo", 0.9244, 0.9819, 0.0673], ["S", 0.5911, 0.6484, 0.0048], ["S", 0.5921, 0.648, 0.1287], ["Mo", 0.7581, 0.1477, 0.0669], ["S", 0.4239, 0.8134, 0.0058], ["S", 0.4255, 0.8152, 0.1289], ["Mo", 0.9248, 0.4814, 0.0668], ["S", 0.5918, 0.147, 0.0044], ["S", 0.5918, 0.1487, 0.1286], ["Mo", 0.0923, 0.8158, 0.0668], ["S", 0.7595, 0.482, 0.0042], ["S", 0.7572, 0.4809, 0.128], ["Mo", 0.0916, 0.3148, 0.0682], ["S", 0.7582, 0.9811, 0.0049], ["S", 0.7574, 0.9813, 0.1292], ["Hf", 0.2485, 0.8243, 0.6812], ["Ti", 0.803, 0.9702, 0.286], ["Ti", 0.7324, 0.3651, 0.3393], ["O", 0.8791, 0.7262, 0.4999], ["O", 0.4579, 0.1859, 0.4799], ["O", 0.9198, 0.4017, 0.3606], ["O", 0.0734, 0.6613, 0.5298], ["O", 0.5547, 0.2481, 0.5709], ["O", 0.1283, 0.2284, 0.4095], ["Ti", 0.5615, 0.9628, 0.6099], ["O", 0.2772, 0.6574, 0.7182], ["O", 0.5228, 0.9146, 0.8952], ["O", 0.7753, 0.0868, 0.7466], ["O", 0.2805, 0.2925, 0.6919], ["O", 0.4278, 0.3771, 0.4201], ["Ti", 0.6275, 0.0256, 0.3636], ["Ti", 0.5351, 0.5297, 0.3639], ["O", 0.0533, 0.7741, 0.3224], ["O", 0.1721, 0.4907, 0.4552], ["O", 0.8208, 0.5536, 0.3361], ["O", 0.9679, 0.6157, 0.4322], ["O", 0.8218, 0.1744, 0.5228], ["O", 0.7882, 0.7488, 0.6843], ["O", 0.5712, 0.1546, 0.3578], ["O", 0.4606, 0.756, 0.5895], ["Ti", 0.383, 0.6495, 0.6567], ["Ti", 0.3659, 0.0502, 0.5556], ["Ti", 0.9773, 0.5573, 0.596], ["O", 0.7486, 0.0457, 0.611], ["O", 0.6637, 0.7087, 0.338], ["O", 0.4311, 0.5068, 0.294], ["O", 0.6307, 0.4621, 0.5111], ["O", 0.5281, 0.0256, 0.5436], ["Ti", 0.1212, 0.1522, 0.2439], ["Ti", 0.9253, 0.2828, 0.3055], ["O", 0.9739, 0.9196, 0.5923], ["O", 0.1189, 0.4083, 0.2906], ["O", 0.3506, 0.6943, 0.2659], ["Ti", 0.1204, 0.1008, 0.539], ["O", 0.9483, 0.0156, 0.5024], ["Ti", 0.448, 0.3524, 0.5296], ["Ti", 0.3611, 0.6617, 0.7835], ["O", 0.4584, 0.4232, 0.5974], ["Ti", 0.0363, 0.5005, 0.496], ["Ti", 0.2647, 0.3888, 0.4427], ["O", 0.9385, 0.1404, 0.2537], ["O", 0.0161, 0.8911, 0.4189], ["O", 0.2606, 0.483, 0.6241], ["O", 0.8326, 0.1248, 0.3473], ["O", 0.1207, 0.6477, 0.6389], ["O", 0.1898, 0.6275, 0.3588], ["O", 0.2888, 0.0954, 0.3882], ["Ti", 0.4662, 0.2323, 0.4024], ["O", 0.9721, 0.2704, 0.6663], ["O", 0.332, 0.9897, 0.8632], ["O", 0.8396, 0.4192, 0.5029], ["O", 0.3303, 0.9437, 0.6132], ["O", 0.0827, 0.2074, 0.5882], ["O", 0.3448, 0.9491, 0.7451], ["Ti", 0.9584, 0.8835, 0.6671], ["Ti", 0.8319, 0.8247, 0.5435], ["Ti", 0.785, 0.0253, 0.477], ["O", 0.7813, 0.3001, 0.2794], ["O", 0.6817, 0.3514, 0.4253], ["Hf", 0.6649, 0.223, 0.4964], ["O", 0.036, 0.4199, 0.558], ["Ti", 0.0821, 0.8105, 0.4688], ["O", 0.5172, 0.8305, 0.7833], ["Ti", 0.8069, 0.7992, 0.3863], ["O", 0.8479, 0.6053, 0.6087], ["Ti", 0.9181, 0.235, 0.598], ["O", 0.0964, 0.9772, 0.2332], ["O", 0.6658, 0.6873, 0.5727], ["O", 0.3238, 0.2074, 0.7953], ["O", 0.5877, 0.1148, 0.6655], ["Ti", 0.1161, 0.0735, 0.3757], ["O", 0.9286, 0.9318, 0.3326], ["O", 0.5628, 0.1391, 0.7917], ["Ti", 0.3279, 0.7211, 0.4167], ["O", 0.3676, 0.5501, 0.3847], ["O", 0.2817, 0.3008, 0.2218], ["O", 0.4201, 0.7383, 0.4799], ["Ti", 0.768, 0.5301, 0.4625], ["O", 0.9902, 0.0388, 0.7013], ["Ti", 0.2694, 0.3254, 0.6243], ["O", 0.6914, 0.6137, 0.4196], ["O", 0.5548, 0.3755, 0.3429], ["O", 0.4153, 0.5055, 0.5055], ["O", 0.4719, 0.8608, 0.6742], ["O", 0.2433, 0.2558, 0.4993], ["O", 0.7594, 0.9162, 0.4138], ["Hf", 0.6601, 0.584, 0.6415], ["Ti", 0.3812, 0.0768, 0.8009], ["Ti", 0.274, 0.3217, 0.764], ["O", 0.4684, 0.8586, 0.3821], ["O", 0.8071, 0.8373, 0.2463], ["Ti", 0.2783, 0.5545, 0.3134], ["O", 0.831, 0.352, 0.6135], ["O", 0.2283, 0.8063, 0.4399], ["O", 0.1644, 0.1641, 0.3122], ["O", 0.2595, 0.6602, 0.84], ["Ti", 0.953, 0.1692, 0.7261], ["O", 0.2954, 0.1688, 0.5813], ["O", 0.509, 0.6135, 0.6785], ["O", 0.0921, 0.2708, 0.7745], ["Ti", 0.9635, 0.8185, 0.2652], ["Ti", 0.0076, 0.6166, 0.359], ["Hf", 0.5708, 0.0053, 0.7407], ["O", 0.0898, 0.8513, 0.6927], ["O", 0.6282, 0.9431, 0.297], ["O", 0.926, 0.667, 0.226], ["Ti", 0.504, 0.6914, 0.5284], ["O", 0.3767, 0.5044, 0.7838], ["O", 0.1864, 0.9649, 0.5173], ["O", 0.63, 0.4053, 0.6749], ["Ti", 0.6492, 0.2849, 0.6354], ["O", 0.6742, 0.0894, 0.4415], ["O", 0.6847, 0.8643, 0.5141], ["H", 0.9918, 0.6385, 0.2142], ["H", 0.3465, 0.3659, 0.2484], ["H", 0.4358, 0.7844, 0.2722], ["H", 0.4936, 0.5715, 0.2673], ["H", 0.3993, 0.9652, 0.8788], ["H", 0.4567, 0.8223, 0.9083], ["H", 0.1818, 0.5821, 0.8575], ["H", 0.5539, 0.8962, 0.8617]]}, "definitions": "The barrier for holes is the channel's valence edge less the insulator's, and that for electrons is the insulator's conduction edge less the channel's. By our own rule, the glass's valence edge passes over one filled level for every 20 anions, which in oxides usually puts it 0.2 to 0.7 eV under the highest, and with nitrogen can put it further. Its conduction edge passes over up to as many empty levels that are spread over fewer than ten atoms.", "run_times": ["r²SCAN and HSE06 on the channel in our DFT code, 2 runs (3 to 12 atoms): 8 to 30 s each on 16 vCPUs (AMD EPYC, Intel Xeon).", "melt, quench and vibrations of the glass with PET-MAD, 6 runs (102 atoms): 2,514 to 2,715 s each on 4 vCPUs (AMD EPYC).", "r²SCAN relaxation of the glass in our DFT code, 6 runs (102 atoms): 183 to 696 s each on 16 vCPUs (AMD EPYC, Intel Xeon).", "levels of the glass in our DFT code, once with HSE06 and twice with dielectric-dependent PBE0, 6 runs (102 atoms): 294 to 531 s each on 16 vCPUs (AMD EPYC, Intel Xeon).", "melt and quench of the film with PET-MAD, 16 runs (126 atoms): 794 to 2,657 s each on 4 vCPUs (AMD EPYC, Intel Xeon).", "relaxation of the sheet on the film with PET-MAD and D3, 16 runs (162 atoms): 258 to 628 s each on 4 vCPUs (AMD EPYC, Intel Xeon).", "r²SCAN+rVV10 relaxation of the stack in our DFT code, 16 runs (162 atoms): 73 to 143 s each on 16 vCPUs (AMD EPYC, Intel Xeon)."]}